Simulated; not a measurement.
{"film": "amorphous In–Zn oxide (In:Zn = 1:3)", "defect": "one H in an oxygen vacancy", "method": "Plane-wave PAW DFT in VASP 6.6.1, with the potentials In_d, Ga_d_GW, Zn, O and H, at 450 eV, in a periodic amorphous cell of about 72 metal atoms, made self-consistent at the one k-point (¼, ¼, ¼). Each run begins with a rough one in PBEsol, which in a charged cell gives a BRMIX warning, as it starts from neutral atoms. Every run is a single point at a structure that r²SCAN relaxed in our DFT code, in a cell that a learned potential had quenched. A defect's structure is a minimum from a search about one site. It needn't be the lowest there, nor its charge the stable one. The cell has one defect for about 100 O, and a uniform background cancels any charge. Its O are matched to the perfect film's by the least movement, which also names any vacant site, and a distance from the defect is from the nearest of that site and its H. r²SCAN and LAK are meta-GGAs, and HSE06 is a screened hybrid. A shift is a core electron's binding energy, as XPS sees it, less its element's mean in the perfect cell. An initial-state shift has no hole, and is that of the depth of r²SCAN's 1s level, for the metals too. A shift with the hole comes from the cost in total energy of taking an electron from one atom's O 1s, In 3d, Ga 2p or Zn 2p shell and out of the cell, while the valence electrons relax, without spin, and the atoms and the other core electrons are held. That cost less the 1s level's depth is set against its mean over eight O, or two atoms of that metal, drawn at random from the perfect cell, and the difference is added to the initial-state shift. A defect's cell is aligned with the perfect one on the levels of the half of the atoms that lie furthest from the defect. The atoms described are any hydroxyl's O, the nearest metal to any H on metal and, where electrons are trapped, the nearby metal or pair of metals whose spheres gain most s electrons in r²SCAN. Beside an H, those must also match the metals that hold the electrons in our DFT code. If that leaves no O or no metal, the most changed one is added, which is that within 4 Å whose 1s level the defect moves most, up or down. In, Ga and Zn count as bonded to O within 2.65, 2.35 and 2.5 Å, and to H within 2.45, 2.2 and 2.25, and H to O within 1.3.", "film's_making": "The film is modelled by 7 cubic, periodic and stoichiometric cells of 153 atoms, with no surface and no hydrogen of their own. A learned potential cooled each from a melt, at 30 K/ps from 1,900 to 700 K, at no pressure. Most compositions were cooled more slowly, but those like this one then tend to crystallise. 3 more of this film's cells were dropped for beginning to crystallise. r²SCAN relaxed the cells to zero pressure, though a cube keeps a shear stress of about 1 GPa, and aged them: it put a vacancy (neutral, and +2) or a proton at each O, or a hydride beside each metal atom, relaxed, undid that and relaxed again, and kept any form that was over 0.04 eV lower with no O–O or metal–metal bond. A wider search can still find lower ones. A sputtered or ALD film isn't made so, and its structure may differ.", "known_errors": "An initial-state shift can have the wrong sign beside a defect: in our first 450 or so defects, r²SCAN's hole added 0.4 to 1.0 eV at a hydroxyl, and took 0.3 to 1.0 eV from a metal with trapped electrons, 0.2 ± 0.1 from a hydride's metal and 0.1 ± 0.2 from an O beside a vacancy. Beside a charged defect that was alone, with no free carriers, the shifts would be roughly 0.2 eV higher for each positive charge and lower for each negative one, which can be 100% of them, and that isn't added. The few drawn atoms leave the zero of the shifts with a hole unsure by about 0.04 eV, or 8% of a shift of 0.5 eV. In five defects' cells, a cutoff of 600 eV or four k-points moved r²SCAN's shifts by at most 0.01 eV, or 2% of their mean size. Between gases, such shifts were within about 5% of those of PySCF with all electrons, though each metal had only two or three gases. No larger cell was tried, and no second code has repeated a film.", "lab_check": "Against hydroxyls' measured O 1s shifts in eight crystalline hydroxides and oxyhydroxides, r²SCAN's were 14% (0.16 eV) off on average, mostly too small, which passes our bar of 25%. LAK's and HSE06's were 12% off. In amorphous InGaZnO₄, ZnGa₂O₄ and ZnAl₂O₄, seven separations of O 1s from a metal's line, less the same in that metal's own oxide, were 92% (0.23 eV) off in r²SCAN, which misses that bar, though the sources themselves scatter by 0.1 to 0.3 eV. The shifts of metal–metal bonds in GaSe and InSe had the right sign and were 33% too small, but are too few for a test. No shift at a vacancy or a hydride was checked.", "series": "XPS shifts: single H atoms in oxygen vacancies in amorphous In–Zn oxide (In:Zn = 1:3)", "cell": {"name": "cell 3, site 134, from a later search", "atoms_with_no_defect": "In18 Zn54 O81", "side_Å": 12.39, "film's_density_g/cm³": 6.03}, "charge": "−1", "hydrogen_is": "H on metal", "metals_about_the_vacant_site_in_the_perfect_film": "InZn3", "atoms_within_4_Å_of_the_defect_or_described_below,_by_their_numbers_in_this_cell,_xyz_in_Å": "the vacant site: 1.20 -0.57 1.73; H 152: 0.00 0.00 0.00; Zn 50: 2.65 -0.69 2.38; Zn 48: 1.38 0.89 0.30; Zn 55: -0.64 0.13 -1.62; In 12: -0.03 -0.31 3.13; Zn 51: 1.38 -2.07 0.13; O 104: 2.36 -0.62 -0.57; O 82: 2.47 1.61 1.92; O 74: -2.01 1.39 -0.76; O 80: -1.53 0.79 1.94; Zn 61: -2.67 -0.33 0.42; O 143: 0.14 -2.69 3.09; O 129: -2.20 -1.19 -1.35; Zn 68: -1.40 2.36 0.77; O 93: 1.06 1.07 -2.56; O 97: 1.33 2.76 -0.30; O 84: 0.09 -1.66 -2.70; O 147: 2.99 -0.69 4.39; O 136: 4.40 -0.73 1.45; Zn 57: 1.73 -3.63 2.60; Zn 19: 1.80 -0.78 -2.57; O 115: -0.08 -3.24 0.04; Zn 42: 2.72 1.32 3.87; O 105: 0.89 1.14 4.52; O 151: 2.70 -3.38 0.82; Zn 66: -1.09 -2.80 -1.60; Zn 45: -1.21 -3.22 1.72; O 98: -2.68 -2.01 1.63; O 120: -1.54 -0.71 4.60; Zn 67: 2.44 2.45 -1.97", "about_this_form": ["This form is a minimum in r²SCAN, but not in HSE06. Relaxing it in HSE06 in our DFT code led to another structure, with a move of 0.5 Å. All values here, HSE06's included, are at r²SCAN's structure.", "In r²SCAN this form's highest filled level lies over the conduction edge or within 0.3 eV of it, so in a larger cell the band may take its electrons.", "Its H is bonded as at charge +1, and metals nearby trap the two further electrons. Except in Ga-rich films with no In, such forms nearly always lie over their site's form at +1 in HSE06, even with the Fermi level at the conduction edge."], "atoms": [{"line": "O 1s of atom 147", "is": "the most changed O within 4 Å", "neighbours_(and_how_many_O_each_metal_has)": "Zn at 2.01 Å (4 O), Zn at 2.04 Å (3 O), Zn at 2.05 Å (4 O), Zn at 2.10 Å (4 O), Zn at 2.44 Å (5 O)", "from_the_defect_Å": 3.21, "in_the_perfect_film": "Zn at 1.91 Å (3 O), Zn at 2.01 Å (4 O), Zn at 2.08 Å (4 O), Zn at 2.11 Å (4 O), Zn at 2.47 Å (5 O)", "moved_from_there_Å": 0.04, "initial-state_shift_in_r²SCAN_eV": -0.15, "of_which_the_change_from_the_perfect_film_eV": -0.26, "shift_with_the_hole_eV": {"r²SCAN": -0.47, "LAK": -0.52, "HSE06": -0.5}}, {"line": "Zn 2p of atom 48", "is": "the nearest metal to an H on metal", "neighbours": "O at 1.97, 2.00 and 2.09 Å; H at 1.67 Å; nearest metal Zn at 2.88 Å", "from_the_defect_Å": 1.67, "in_the_perfect_film": "O at 1.94, 1.96, 1.99 and 2.03 Å; nearest metal Zn at 2.90 Å", "moved_from_there_Å": 0.36, "initial-state_shift_in_r²SCAN_eV": 0.69, "of_which_the_change_from_the_perfect_film_eV": 0.39, "shift_with_the_hole_eV": {"r²SCAN": 0.21, "LAK": 0.14, "HSE06": 0.17}}, {"line": "In 3d of atom 12", "is": "a metal with a share of the trapped electrons", "neighbours": "O at 2.14, 2.20, 2.21 and 2.38 Å; nearest metal Zn at 2.81 Å", "from_the_defect_Å": 1.89, "in_the_perfect_film": "O at 2.08, 2.08, 2.15, 2.16 and 2.33 Å; nearest metal Zn at 3.12 Å", "moved_from_there_Å": 0.21, "s_electrons_gained_in_r²SCAN": 0.12, "initial-state_shift_in_r²SCAN_eV": 0.21, "of_which_the_change_from_the_perfect_film_eV": 0.1, "shift_with_the_hole_eV": {"r²SCAN": -0.5, "LAK": -0.52, "HSE06": -0.58}}, {"line": "Zn 2p of atom 50", "is": "a metal with a share of the trapped electrons", "neighbours": "O at 1.97, 2.04 and 2.36 Å; nearest metal Zn at 2.51 Å", "from_the_defect_Å": 1.59, "in_the_perfect_film": "O at 1.91, 1.91 and 1.95 Å; nearest metal Zn at 2.57 Å", "moved_from_there_Å": 0.37, "s_electrons_gained_in_r²SCAN": 0.05, "initial-state_shift_in_r²SCAN_eV": 1.15, "of_which_the_change_from_the_perfect_film_eV": 0.27, "shift_with_the_hole_eV": {"r²SCAN": 0.25, "LAK": 0.19, "HSE06": 0.19}}], "other_atoms_within_4_Å": {"columns": "the atom (and its neighbours), its distance from the defect in Å, its initial-state shift in r²SCAN, and the change in that from the perfect film, in eV", "rows": ["Zn 55 (4 O and 1 H, was 4 O) 1.74 0.29 -0.30", "Zn 51 (3 O, was 4 O) 2.20 0.70 0.63", "O 104 (Zn4) 2.51 -0.05 0.10", "O 82 (Zn5, was Zn4) 2.53 0.39 0.22", "O 74 (InZn3) 2.56 -0.17 -0.18", "O 80 (In2Zn2) 2.59 -0.10 -0.15", "Zn 61 (5 O) 2.73 -0.21 -0.04", "O 143 (InZn3) 2.73 0.19 -0.10", "O 129 (Zn4) 2.84 -0.64 -0.17", "Zn 68 (4 O) 2.85 0.18 -0.07", "O 93 (Zn4) 2.97 -0.14 -0.11", "O 97 (Zn4) 3.08 -0.22 -0.15", "O 84 (Zn4) 3.17 -0.38 -0.02", "O 136 (In2Zn2) 3.21 0.01 -0.17", "Zn 57 (4 O) 3.22 0.25 -0.06", "Zn 19 (4 O) 3.24 -0.43 0.09", "O 115 (Zn4) 3.24 -0.03 0.05", "Zn 42 (4 O) 3.24 0.32 0.00", "O 105 (In2Zn2) 3.28 -0.21 -0.20", "O 151 (InZn4) 3.30 -0.03 0.04", "Zn 66 (4 O) 3.40 -0.55 0.01", "Zn 45 (4 O) 3.58 -0.16 -0.06", "O 98 (Zn4) 3.72 -0.07 -0.07", "O 120 (In2Zn) 3.97 -0.42 -0.17", "Zn 67 (5 O) 3.98 -0.09 -0.12"]}, "initial-state_shifts_in_r²SCAN_of_the_cell's_80_O": {"mean_change_from_the_perfect_film_of_the_16_within_4_Å_eV": -0.09, "greatest_eV": {"here": 0.54, "at_the_same_sites_in_the_perfect_film": 0.59}, "number_over_+0.8_eV": {"here": 0, "at_the_same_sites_in_the_perfect_film": 0}}, "rough_addition_to_the_shifts_beside_the_defect_if_it_were_alone,_with_no_background_or_free_carriers,_as_a_point_charge_in_the_film's_calculated_static_permittivity_eV": -0.2, "mean_seconds_for_one_hole_on_16_vCPUs,_with_the_last_two_starting_from_r²SCAN's_orbitals": {"the start in PBEsol": 185, "r²SCAN": 312, "LAK": 503, "HSE06": 1807}, "run_times": ["r²SCAN ground state, with core levels and field gradients, in VASP, 2 runs (153 atoms): 362 to 461 s each on 16 vCPUs (AMD EPYC).", "single points with a core hole in r²SCAN, then LAK, then HSE06, in VASP, 4 runs (153 atoms): 2,368 to 3,828 s each on 16 vCPUs (AMD EPYC, Intel Xeon).", "LAK ground state, with core levels and field gradients, in VASP (153 atoms): 707 s on 16 vCPUs (AMD EPYC).", "HSE06 ground state, with core levels and field gradients, in VASP (153 atoms): 1,980 s on 16 vCPUs (Intel Xeon)."]}